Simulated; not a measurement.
{"formula": "YVNi2Sn2", "space_group": "Pmn2_1", "property": "refractive index and optical absorption", "method": {"name": "r²SCAN by independent particles, moved to HSE06's gap, without excitons, local fields, phonons or spin–orbit coupling", "program": "dft", "known_error": "In our tests on 54 crystals with direct gaps over 1.2 eV, it missed the refractive index measured below the gap by 3% on average, while Abbe numbers were about a quarter too high, and absorption near the edge was often only half the measured."}, "notes": ["The onsets share the error of HSE06's gap. In our tests on eight compounds of Cr, Fe, Co or Ni without moments, HSE06's gap was always wider than the measured one, by 0.5 to 2.3 eV, about as much as it lay above plain r²SCAN's.", "The remaining notes are on the crystal's structure and ground state.", "In an intermetallic compound, boride, carbide or silicide of a transition metal, the gap in r²SCAN can be too wide as well as too narrow."], "structure": {"cell": {"a": 4.274, "b": 8.606, "c": 6.141}, "sites": [["Y", "2a", 0, 0.1194, 0], ["V", "2a", 0, 0.6213, 0.0151], ["Ni", "2a", 0, 0.3935, 0.268], ["Ni", "2a", 0, 0.839, 0.231], ["Sn", "2a", 0, 0.1457, 0.4966], ["Sn", "2a", 0, 0.6144, 0.5271]], "relaxed_in": "r²SCAN", "starting_structure": "a calculated one from the Open Quantum Materials Database"}, "values": {"refractive_index_at_long_wavelengths": 4.97, "electronic_permittivity": 24.7, "refractive_index_at_589_nm": 3.87, "refractive_index_at_589_nm_by_polarisation": {"along a": 3.83, "along b": 3.97, "along c": 3.89}, "birefringence_at_long_wavelengths": 0.041, "birefringence_at_589_nm": 0.143, "abbe_number": null, "onset_of_direct_absorption_at_1_per_μm_eV": 0.91, "onset_above_band_gap_eV": 0.37, "onset_of_direct_absorption_at_10_per_μm_eV": 1.11, "direct_absorption_at_589_nm_per_μm": 62, "efficiency_of_an_ideal_solar_cell_0.5_μm_thick_by_direct_absorption_percent": 13.2}, "ground_state": {"method": "r²SCAN", "program": "dft", "energy_above_hull_meV_per_atom": 43, "magnetic_order": "none"}, "notes_on_the_results": {"notes": ["Every transition is moved up by 0.14 eV, which makes the least direct gap 0.70 eV, as in HSE06. The band gap in HSE06 is 0.54 eV, and without phonons nothing is absorbed between the two.", "The transition across r²SCAN's least direct gap, at Γ, is weak: its Kane energy 2|p|²/m is 0.03 eV, as a mean over polarisations (0.00 along a, 0.00 along b and 0.10 along c). The first transition at that point whose mean Kane energy is 1 eV or more lies 1.39 eV higher.", "The polarisations' onsets lie close together: their spread, from where one reaches 1 per μm to where all do, is 0.08 eV.", "Up to 8 eV, the mean ε₂, smoothed by 0.1 eV, has a peak of 34 at 1.7 eV.", "Light of 589 nm lies above the direct gap, so the index there is the real part of a complex one, which we haven't tested and which can change fast with the wavelength. The mean index doesn't rise from 656 nm to 486, where it is 4.08 and 3.67, so it has no Abbe number.", "Sunlight (AM1.5G) offers 65.2 mA/cm² above the band gap of 0.54 eV, of which a film 500 nm thick on a mirror, with no reflection at its front, absorbs 52.0 by direct transitions. With only the radiative loss of a perfect absorber with that gap, a film's efficiency would be 13.2%."]}, "run_times": {"this_property": ["HSE06 single point with band energies (12 atoms, 108 k-points, bands at 9 k-points): 50 s on 16 vCPUs (AMD EPYC).", "r²SCAN single point with independent-particle optics (12 atoms, 140 k-points, 70-point k-mesh for the optics, 173 bands, k·p interpolation between the k-points): 3.2 min on 4 vCPUs (Intel Xeon).", "r²SCAN single point with independent-particle optics (12 atoms, 140 k-points, 1 k-point for the optics, 57 empty bands): 1.8 min on 4 vCPUs (Intel Xeon).", "Together these used 33 vCPU-minutes."]}}